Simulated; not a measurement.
{"formula": "Ca2AuSb", "space_group": "Fm-3m", "property": "point defect", "of": {"defect": "Ca vacancy"}, "method": {"name": "r²SCAN+rVV10 supercell at one k-point, searched from several starting structures in PBEsol, corrected for its size, and set against HSE06's band edges", "program": "VASP 6.6.1, with our DFT code for the band edges and the permittivity, and pydefect 0.10.1 for the correction"}, "notes": ["Charges from +2 to −2 were calculated, in a supercell of 48 atoms whose images lie 10.5 Å apart. There, at one mean-value k-point, away from Γ, VASP relaxed 13 defect structures with PBEsol, and then, with r²SCAN+rVV10, the best at each charge that the defect held. A relaxation stops, often at its first step in the second functional, once it is predicted to gain under 4 meV more in the first or 8 meV in the second, and that gain is counted. One that runs out of steps may have up to 50 meV left. The size correction (after Kumagai and Oba) uses a static permittivity of 47. Across a direct gap of only 0.50 eV that permittivity may be too large, and so the correction too small.", "Only the nearest neighbours are listed, so longer bonds may be left out.", "The remaining notes are on the crystal's structure and ground state.", "The ground state's two gaps alone don't show whether spin–orbit coupling has inverted the bands.", "Without spin–orbit coupling, a narrow gap in r²SCAN+rVV10 of a compound of Sb, Te, Hg or Tl can be too wide as well as too narrow.", "With spin–orbit coupling a gap in r²SCAN+rVV10 is usually too narrow, unless the bands are inverted, so it needn't be nearer the real one than the gap without."], "caution": "Some of these results are doubtful; see the notes after them.", "structure": {"cell": {"a": 7.446}, "sites": [["Ca", "8c", 0.25, 0.25, 0.25], ["Au", "4a", 0, 0, 0], ["Sb", "4b", 0.5, 0.5, 0.5]], "relaxed_in": "r²SCAN+rVV10", "starting_structure": "a calculated one from the Open Quantum Materials Database"}, "values": {"host_band_gap_eV": 0.36, "stable_charges": [0, -1, -2], "transition_levels": [{"charges": "0/-1", "above_valence_band_eV": 0.0, "below_conduction_band_eV": 0.36, "kind": "shallow acceptor"}, {"charges": "-1/-2", "above_valence_band_eV": 0.0, "below_conduction_band_eV": 0.35, "kind": "shallow acceptor"}], "formation_energy_with_fermi_level_at_valence_band_top_eV": {"0": 0.67, "-1": 0.67, "-2": 0.67}, "formation_energy_with_fermi_level_in_mid_gap_eV": 0.31, "growth_for_these_energies": {"favours_the_defect": "most", "chemical_potentials_from_elements_at_0_K_eV": {"Ca": -1.49}, "in_equilibrium_with": ["the phases into which the crystal would decompose, in its place", "solid CaAu₂ from the Materials Project", "solid Ca₅AuSb₃ from our own calculations", "solid CaAuSb from OQMD"]}, "opposite_growth": {"chemical_potentials_from_elements_at_0_K_eV": {"Ca": -1.33}, "in_equilibrium_with": ["the phases into which the crystal would decompose, in its place", "solid CaAu₂ from the Materials Project", "solid Ca₃Au₅ from Alexandria"], "adds_to_formation_energy_eV": 0.16}}, "ground_state": {"method": "r²SCAN+rVV10", "program": "our DFT code", "energy_above_hull_meV_per_atom": 43, "magnetic_order": "none"}, "notes_on_the_results": {"notes": ["Aligned by the mean electrostatic potential, HSE06's valence-band top lies 0.06 eV above r²SCAN+rVV10's, and its conduction-band bottom 0.04 eV below r²SCAN+rVV10's, whose gap is 0.46 eV with the supercell's settings. These values leave out spin–orbit coupling, which narrows the ground state's gap by 0.38 eV. Unless it is said below, a deep level stays put while those edges move, so its depth changes by that edge's shift.", "The level (0/−1) is shallow: no deeper state of its hole was found by a search that began in PBEsol, and a hydrogen-like model with a calculated band mass of 0.1 free-electron masses binds it by under 0.01 eV. The level (−1/−2) is shallow: no deeper state of its hole was found by a search that began in PBEsol, and a hydrogen-like model with a calculated band mass of 0.1 free-electron masses binds it by under 0.01 eV.", "At a charge of −2, its 4 nearest Au (at first 3.22 Å away) move about 0.25 Å outwards, its 4 nearest Sb (at first 3.22 Å away) move about 0.05 Å outwards, and its 6 nearest Ca (at first 3.72 Å away) move about 0.2 Å inwards.", "At a charge of 0 it or the atoms near it can rearrange, but the best such structure that was found misses being stable by 0.75 eV where it comes nearest: one Au atom nearby moves 1.9 Å towards the site, and then has 3 Sb at 2.83 to 2.89 Å and 3 Ca at 3.19 to 3.22 Å.", "These energies put the crystal 43 meV per atom above its competing phases of other formulas, so it is taken as level with them, which narrows the chemical potentials' range or fixes them.", "With the Fermi level at the valence-band top, the formation energy is 2.53 eV at a charge of +2 and 2.08 eV at +1. By these runs those charges are never stable, and in a larger cell the defect may not keep them.", "With the Fermi level less than 0.02 eV below the conduction-band bottom its energy is below zero, so it would form until it had pushed the Fermi level back.", "The remaining notes are on the crystal's structure and ground state.", "Another structure of this formula, one from our own calculations in space group P2_1/m, lies 42 meV per atom below the crystal."], "on_the_method": {"known_error": "This sort of defect wasn't checked systematically, but donors' levels deeper than 0.1 eV were 0.4 eV from measured ones on average, and anion vacancies' 0.6 eV; formation energies were 0.5 eV off for Schottky and Frenkel pairs, nearly all in halides, and a like calculation of neutral oxygen vacancies was 0.8 eV off."}}, "run_times": {"this_property": ["Our DFT code, r²SCAN single point, 2 runs (4 atoms): 5 s (5×5×5 k-mesh) and 6 s (7×7×7 k-mesh) on 4 vCPUs (AMD EPYC).", "Our DFT code, r²SCAN single point with band energies, 4 runs (4 atoms, 6×6×6 k-mesh): from 6 s (bands at 18 k-points) to 7 s (bands at 21 k-points) on 4 vCPUs (AMD EPYC), summing to 26 s.", "Our DFT code, HSE06 single point with band energies (4 atoms, 5×5×5 k-mesh, bands at 3 k-points): 13 s on 16 vCPUs (AMD EPYC).", "Our DFT code, r²SCAN single point with band energies (4 atoms, 6×6×6 k-mesh, bands at 4 k-points): 6 s on 4 vCPUs (Intel Xeon).", "Our DFT code, r²SCAN DFPT Γ-point phonons, permittivity and Born charges with their ground state (4 atoms, 7×7×7 k-mesh, 11×11×11 k-mesh for the density and further k-points of its own for the field's response): 2.2 min on 4 vCPUs (Intel Xeon).", "pydefect, finite-size charge corrections, 14 runs: 2 to 3 s each on 4 vCPUs, summing to 40 s.", "Its runs, timed or not, include those on the perfect crystal, and any on an element, but not those behind its hull of competing phases."]}}